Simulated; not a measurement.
{"formula": "As2Se3", "space_group": "C2/m", "property": "point defect", "of": {"defect": "Se on As's site", "site": ["As", "4i", 0.1154, 0, 0.4328]}, "method": {"name": "r²SCAN+rVV10 supercell at one k-point, searched from several starting structures in PBEsol, corrected for its size, and set against HSE06's band edges, with the energies of the states that are stable or nearly so from a larger supercell of 100 atoms", "program": "VASP 6.6.1, with our DFT code for the band edges and the permittivity, and pydefect 0.10.1 for the correction", "known_error": "This sort of defect wasn't checked systematically, but donors' levels deeper than 0.1 eV were 0.4 eV from measured ones on average, and anion vacancies' 0.6 eV; formation energies were 0.5 eV off for Schottky and Frenkel pairs, nearly all in halides, and a like calculation of neutral oxygen vacancies was 0.8 eV off; those tests had no larger supercell."}, "notes": ["Only the nearest neighbours are listed, so longer bonds may be left out. An element's sites are numbered in the order in which the structure lists them.", "The remaining notes are on the crystal's structure and ground state.", "The measured crystal that matches it was made under high pressure, and may be only metastable at normal pressure.", "A real form can lie above another if it is made at high pressure or temperature. DFT can also misrank two forms, as r²SCAN puts rutile above anatase, and hcp Co above bcc."], "caution": "Some of these results are doubtful; see the notes after them.", "values": {"host_band_gap_eV": 1.06, "stable_charges": [1, 0, -1], "transition_levels": [{"charges": "+1/0", "above_valence_band_eV": 0.4, "below_conduction_band_eV": 0.66}, {"charges": "0/-1", "above_valence_band_eV": 0.69, "below_conduction_band_eV": 0.37}], "formation_energy_with_fermi_level_at_valence_band_top_eV": {"+1": 0.36, "0": 0.76, "-1": 1.45}, "formation_energy_with_fermi_level_in_mid_gap_eV": 0.76, "growth_for_these_energies": {"favours_the_defect": "most", "chemical_potentials_from_elements_at_0_K_eV": {"Se": 0.0, "As": -0.31}, "in_equilibrium_with": ["elemental Se"]}, "opposite_growth": {"chemical_potentials_from_elements_at_0_K_eV": {"Se": -0.18, "As": -0.04}, "in_equilibrium_with": ["solid As₄Se₄ from the Materials Project"], "adds_to_formation_energy_eV": 0.45}, "unpaired_electrons": {"+1": 0, "0": 1, "-1": 0}, "capture_of_a_carrier": {"charge_before": 1, "captures": "electron", "zero_phonon_line_eV": 0.66, "relaxation_energy_eV": 0.52, "mean_phonon_energy_meV": 12, "huang_rhys_factor": 44.6, "classical_barrier_to_nonradiative_capture_eV": 0.01, "emission_peak_if_radiative_eV": null, "emission_width_at_300_K_eV": null}}, "structure": {"cell": {"a": 13.679, "b": 3.734, "c": 9.503, "beta": 94.74}, "sites": [["As", "4i", 0.1154, 0, 0.4328], ["As", "4i", 0.2955, 0, 0.8623], ["Se", "4i", 0.1309, 0, 0.9661], ["Se", "4i", 0.2728, 0, 0.3346], ["Se", "4i", 0.4665, 0, 0.7111]], "relaxed_in": "r²SCAN+rVV10", "starting_structure": "a measured one from the Crystallography Open Database"}, "ground_state": {"method": "r²SCAN+rVV10", "program": "our DFT code", "energy_above_hull_meV_per_atom": 14, "magnetic_order": "none"}, "notes_on_the_results": {"notes": ["Charges from +1 to −1 were calculated, in a supercell of 50 atoms whose images lie 9.5 Å apart. There, at one mean-value k-point, away from Γ, VASP relaxed 27 defect structures with PBEsol, and then, with r²SCAN+rVV10, the best at each charge that the defect held. A relaxation stops, often at its first step in the second functional, once it is predicted to gain under 4 meV more in the first or 8 meV in the second, and that gain is counted. One that runs out of steps may have up to 50 meV left. The size correction (after Kumagai and Oba) uses a static permittivity of 13 to 99 by axis. Each of two sites of As had its own search through the charges. The numbers here are for the site As1, on which the defect costs least in r²SCAN+rVV10, to within 0.05 eV, at a charge of 0.", "Aligned by the mean electrostatic potential, HSE06's valence-band top lies 0.13 eV below r²SCAN+rVV10's, and its conduction-band bottom 0.18 eV above r²SCAN+rVV10's, whose gap is 0.75 eV with the supercell's settings. Unless it is said below, a deep level stays put while those edges move, so its depth changes by that edge's shift.", "With r²SCAN+rVV10, VASP also relaxed the states that are stable or nearly so in a larger supercell, of 100 atoms whose images lie 13.7 Å apart, and corrected them likewise. That changed their energies by +0.06 eV at +1, +0.10 eV at 0 and +0.32 eV at −1. The results include those changes, while the structures, the relaxation that follows a capture and any other state's energy are the first cell's. Counting from the valence-band top, the first cell alone gave (+1/0) at 0.36 eV; (0/−1) at 0.46 eV. A still larger cell might move (0/−1) and the formation energy by up to as much again, either way.", "At a charge of +1, it has 3 Se at 2.39 to 2.47 Å, where As had 3 Se at 2.42 to 2.52 Å. At a charge of 0, with one unpaired electron and 46% of the atoms' spin on two Se, it has 3 Se at 2.31 to 2.79 Å, where As had 3 Se at 2.42 to 2.52 Å, and lies 0.6 Å off the site. At a charge of −1, it has 3 Se at 2.37 to 2.69 Å, where As had 3 Se at 2.42 to 2.52 Å, and lies 0.9 Å off the site.", "At a charge of +1 the defect can capture an electron from the conduction-band bottom, which frees 0.66 eV. The atoms then move, by 12.6 amu^½ Å in mass-weighted distance, and give 0.52 eV to phonons, so the emission peaks at 0.13 eV. Of that relaxation, 0.05 eV is the correction for the cell's size, mostly for the ions' polarisation beyond it. The motion and its forces are only those within the cell. By the forces that set off that motion, the phonons' mean energy is 12 meV, and so the Huang–Rhys factor is 45. That makes the band 0.18 eV wide at half its height in the cold, and 0.39 eV at 300 K. The two states' parabolas cross 0.01 eV up, which is the classical barrier to capture without light. Any error in HSE06's gap passes into these energies. Stiff modes rule the phonons' mean energy, so the Huang–Rhys factor is a lower bound. By these energies so much of what the capture frees goes to phonons that it would hardly give light, so its peak and width are only for information. In our tests in GaN, this method's emission peaks were 0.15 to 0.9 eV too low.", "The levels on the other site are only for information, and are from r²SCAN+rVV10's energies in the first supercell, counted from HSE06's valence-band top. On As2 it costs 0.19 eV more in mid-gap, and has (+1/−1) at 0.52 eV.", "The remaining notes are on the crystal's structure and ground state.", "The crystal lies 14 meV per atom above another structure of this formula, a measured one (COD 9011471) in space group P2_1/c, whose strongest bonds, judged by their lengths, form layers.", "At its size, the gap in r²SCAN+rVV10 is typically 20 to 40% too narrow, by our tests, and can be under half the real one."]}, "run_times": {"this_property": ["Our DFT code, r²SCAN single point, 2 runs (10 atoms): 6 s (40 k-points) and 14 s (160 k-points) on 4 vCPUs (AMD EPYC).", "Our DFT code, r²SCAN single point with band energies, 2 runs (10 atoms, 108 k-points): 7 s (bands at 67 k-points) and 11 s (bands at 157 k-points) on 16 vCPUs (AMD EPYC).", "Our DFT code, r²SCAN single point with band energies, 5 runs (10 atoms): from 9 s (108 k-points, bands at 10 k-points) to 18 s (108 k-points, bands at 55 k-points) on 4 vCPUs (AMD EPYC), summing to 65 s.", "Our DFT code, HSE06 single point with band energies (10 atoms, 81 k-points, bands at 13 k-points): 4.7 min on 16 vCPUs (AMD EPYC).", "Our DFT code, r²SCAN DFPT Γ-point phonons, permittivity and Born charges with their ground state (10 atoms, 108 k-points, 450-point k-mesh for the density and further k-points of its own for the field's response): 3.0 min on 16 vCPUs (AMD EPYC).", "pydefect, finite-size charge corrections, 27 runs: 2 to 4 s each on 4 vCPUs, summing to 76 s.", "Its runs, timed or not, include those on the perfect crystal, and any on an element, but not those behind its hull of competing phases."]}}